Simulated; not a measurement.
{"formula": "Ge3SiO8", "space_group": "P3_221", "property": "point defect", "of": {"defect": "O vacancy", "site": ["O", "6c", 0.1943, 0.5485, 0.9233]}, "method": {"name": "DD-RSH-CAM supercell at one k-point, with the atoms relaxed from where r²SCAN left them after a search in PBEsol, and corrected for its size, with r²SCAN's changes of energy in a larger supercell of 144 atoms", "program": "VASP 6.6.1, with our DFT code for the band gap and the permittivities, and pydefect 0.10.1 for the correction", "known_error": "Seven anion vacancies' levels were 0.2 eV from measured ones on average; those tests had no larger supercell and no relaxation in the hybrid."}, "notes": ["Only the nearest neighbours are listed, so longer bonds may be left out. An element's sites are numbered in the order in which the structure lists them.", "In our tests on nine oxides of Zn, Cd or main-group metals, DD-RSH-CAM's gap was always wider than the measured one, by 0.7 eV on average. So this gap may be too wide, and levels may lie nearer one edge or both than is given.", "The remaining notes are on the crystal's structure and ground state.", "The gap in r²SCAN is typically 20 to 30% too narrow, by our tests."], "caution": "Some of these results are doubtful; see the notes after them.", "structure": {"cell": {"a": 9.944, "c": 5.6}, "sites": [["Ge", "3a", 0.2703, 0, "2/3"], ["Ge", "6c", 0.2274, 0.73, 0.0142], ["Si", "3a", 0.7774, 0, "2/3"], ["O", "6c", 0.0523, 0.7101, 0.109], ["O", "6c", 0.0579, 0.1987, 0.0944], ["O", "6c", 0.1476, 0.4494, 0.4339], ["O", "6c", 0.1943, 0.5485, 0.9233]], "relaxed_in": "r²SCAN", "starting_structure": "an ordered model of a disordered alloy, made by putting other elements into a structure from the Materials Project or the Crystallography Open Database and relaxing it with the learned potential PET-OMat"}, "values": {"host_band_gap_eV": 9.08, "stable_charges": [2, 0, -1, -2], "further_charges_may_be_stable": true, "transition_levels": [{"charges": "+2/0", "above_valence_band_eV": 4.05, "below_conduction_band_eV": 5.03}, {"charges": "0/-1", "above_valence_band_eV": 7.88, "below_conduction_band_eV": 1.2}, {"charges": "-1/-2", "above_valence_band_eV": 8.22, "below_conduction_band_eV": 0.86}], "capture_of_a_carrier": {"charge_before": -1, "captures": "hole", "zero_phonon_line_eV": 7.88, "relaxation_energy_eV": 1.69, "mean_phonon_energy_meV": 65, "huang_rhys_factor": null, "classical_barrier_to_nonradiative_capture_eV": 5.67, "emission_peak_if_radiative_eV": 6.19, "emission_width_at_300_K_eV": 0.85}}, "ground_state": {"method": "r²SCAN", "program": "our DFT code", "energy_above_hull_meV_per_atom": 51, "magnetic_order": "none"}, "notes_on_the_results": {"notes": ["Charges from +2 to −2 were calculated, in a supercell of 72 atoms whose images lie 9.9 Å apart. There, at one mean-value k-point, away from Γ, VASP relaxed 30 defect structures with PBEsol, and then, with r²SCAN, the best at each charge that the defect held. A relaxation stops, often at its first step in the second functional, once it is predicted to gain under 4 meV more in the first or 8 meV in the second, and that gain is counted. One that runs out of steps may have up to 50 meV left. The size correction (after Kumagai and Oba) uses a static permittivity of 5.5 to 5.7 by axis. Each of three sites of O had its own search through the charges. The numbers here are for the site O4, on which the defect costs least in r²SCAN, to within 0.1 eV, in mid-gap. Of the four sites that O has, only three were calculated.", "VASP then relaxed the perfect cell and five of the defect's structures in DD-RSH-CAM, on the same lattice. The perfect cell's atoms moved by up to 0.11 Å, which gained 2.16 eV, and the defect's structures were given the same moves beforehand. The valence-band top is the perfect cell's highest level, moved by r²SCAN's step from its k-point to the true top. The gap of 9.08 eV is DD-RSH-CAM's by our DFT code on r²SCAN's structure, plus the 0.58 eV by which relaxing widened it at the cell's k-point. DD-RSH-CAM's share of exact exchange falls from 100% at short range to 36% at long range, which is the inverse of the crystal's electronic permittivity, and is half way between at 0.4 Å.", "With r²SCAN, VASP also relaxed the states that are stable or nearly so in a larger supercell, of 144 atoms whose images lie 11.4 Å apart, and corrected them likewise. That changed their energies by +0.28 eV at +2, −0.01 eV at +1, 0.00 eV at 0, +0.01 eV at −1 and +0.05 eV at −2. DD-RSH-CAM wasn't run in that cell, and its energies at those charges are given the same changes. A still larger cell might move a level by up to as much again, either way.", "As the Fermi level rises through the gap, the defect's charge goes from +2 to 0, then −1, then −2. (+2/0) lies 4.05 eV above the valence-band top and 5.03 eV below the conduction-band bottom. It takes more than one electron at once (negative U), and there the charge +1 lies 1.38 eV higher. (0/−1) lies 7.88 eV above the valence-band top and 1.20 eV below the conduction-band bottom. (−1/−2) lies 8.22 eV above the valence-band top and 0.86 eV below the conduction-band bottom.", "Counting from the valence-band top, the study from r²SCAN's energies, in HSE06's gap of 5.9 eV, has (+2/0) at 2.15 eV; (0/−1) at 5.42 eV. That puts (+2/0) 3.70 eV and (0/−1) 0.43 eV below HSE06's conduction-band bottom.", "At a charge of +2, one Ge atom nearby moves 1.5 Å away from the site, and then has 4 O at 1.69 to 1.90 Å, while one other Ge atom moves 1.1 Å away from the site. At a charge of 0, its 2 nearest Ge (at first 1.70 Å away) move about 0.3 Å inwards. At a charge of −1, with one unpaired electron and 61% of the atoms' spin on two Ge, its 2 nearest Ge (at first 1.70 Å away) move about 0.2 Å inwards. At a charge of −2, its 2 nearest Ge (at first 1.70 Å away) move about 0.1 Å inwards.", "The defect's own relaxation in DD-RSH-CAM gained 0.36 eV at +2, 0.15 eV at +1, 0.06 eV at 0, 0.04 eV at −1 and 0.09 eV at −2.", "At a charge of −1 the defect can capture a hole from the valence-band top, which frees 7.88 eV. The atoms then move, by 5.5 amu^½ Å in mass-weighted distance, and give 1.69 eV to phonons, so the emission peaks at 6.19 eV. Of that relaxation, 0.34 eV is the correction for the cell's size, mostly for the ions' polarisation beyond it. The motion and its forces are only those within the cell. By the forces that set off that motion, the phonons' mean energy is 65 meV, and so the Huang–Rhys factor is 26. That makes the band 0.78 eV wide at half its height in the cold, and 0.85 eV at 300 K. The two states' parabolas cross 5.7 eV up, which is the classical barrier to capture without light. Any error in DD-RSH-CAM's gap passes into these energies. Stiff modes rule the phonons' mean energy, and far softer ones the atoms' motion, so that Huang–Rhys factor can't be trusted. This hybrid's light wasn't checked against measurement.", "The levels on the other sites are only for information, and are from r²SCAN's energies in the first supercell, counted from HSE06's valence-band top. On O1 it costs 0.92 eV more in mid-gap, and has (+2/0) at 2.71 eV. On O2 it costs 1.12 eV more in mid-gap, and has (+2/0) at 2.78 eV. Another site is within 0.1 eV of the cheapest somewhere in the gap, and its donor, acceptor and deepest levels may differ from the reported site's by over 0.25 eV, so the real crystal may have both sites' levels."]}, "run_times": {"this_property": ["Our DFT code, r²SCAN DFPT permittivity and Born charges with their ground state (36 atoms, 36 k-points, further k-points of its own for the field's response): 45 s on 16 vCPUs (AMD EPYC).", "Our DFT code, RPA@r²SCAN dielectric matrix at one q-point with its ground state (36 atoms, 2 k-points, 2,000 empty bands, 150 eV screening cutoff): 2.3 min on 16 vCPUs (AMD EPYC).", "Our DFT code, DD-RSH-CAM single point (36 atoms, 16 k-points): 2.1 min on 16 vCPUs (AMD EPYC).", "Our DFT code, DD-RSH-CAM's screened stand-in single point with band energies (36 atoms, 16 k-points, bands at 2 k-points): 2.1 min on 16 vCPUs (AMD EPYC 9R45).", "Our DFT code, r²SCAN single point (36 atoms, 36 k-points): 34 s on 4 vCPUs (Intel Xeon 6975P-C).", "Our DFT code, HSE06 single point with band energies (36 atoms, 16 k-points, bands at 2 k-points): 92 s on 16 vCPUs (AMD EPYC).", "Our DFT code, r²SCAN single point with band energies (36 atoms, 36 k-points, bands at 4 k-points): 26 s on 4 vCPUs (AMD EPYC).", "Our DFT code, r²SCAN DFPT Γ-point phonons, permittivity and Born charges with their ground state (36 atoms, 36 k-points, further k-points of its own for the field's response): 3.3 min on 16 vCPUs (AMD EPYC).", "pydefect, finite-size charge corrections, 35 runs: 2 to 3 s each on 4 vCPUs, summing to 82 s.", "Its runs, timed or not, include those on the perfect crystal, and the semilocal search for the defect's structures."]}}